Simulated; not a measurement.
{"formula": "TiNi3Zn2", "space_group": "P4/mmm", "property": "orbital make-up of the electronic states", "method": {"name": "r²SCAN, with Löwdin's projections of the states", "program": "our DFT code", "known_error": "In our tests on 61 crystals, our DFT code and VASP agreed within 0.05 eV on a centre and 1 point on a share nine times in ten, but another choice of orbitals often changes a share by 10 to 60% of itself, and typically moves a centre by 0.1 eV, or by 0.3 for an early metal's d and 0.7 for a metal's p."}, "notes": ["Our DFT code projects the states on free atoms' orbitals, made orthogonal by Löwdin's method, and our own script averages over energy, so counts and shares are approximate.", "A shell's centre is the mean energy of the middle 80% of its filled states, over all its element's atoms, and its marks are the means around their 10% and 90% points. Its count includes its share of the bonds, so a formally empty shell has one too.", "In our tests against measurement (in arXiv:1505.05245 and arXiv:2007.11150), r²SCAN put the d states of Zn and Cd 1.6 to 3.2 eV too high.", "Energies are from the Fermi level, and states are counted down to −12 eV, or −17 for Ti 3d and Zn 3d. A shell may have gaps between its marks, so its centre is a mean and needn't be a level. Weight in a distant band can pull a mark far out, and the centre too.", "Densities of states are of both spins, and are converged to about 5%, except beside narrow peaks and in dips. Those at the Fermi level are averaged over about 0.1 eV, so beside a steep edge they take in its tail.", "The rest of the states lies in shells that aren't named, such as most elements' outer s, or in no orbital, as between the atoms. Most metals' empty p shells aren't projected on, so their neighbours' counts and shares take in part of that weight."], "caution": "The crystal's structure or ground state is in some doubt; see the notes after the results.", "values": {"filled_shells": {"Ti 3d": {"electrons_per_atom": 3.0, "centre_eV": -2.13, "lower_mark_eV": -3.9, "upper_mark_eV": -0.3}, "Ni 3d": {"electrons_per_atom": 9.0, "centre_eV": -2.08, "lower_mark_eV": -3.5, "upper_mark_eV": -1.1}, "Zn 3d": {"electrons_per_atom": 10.0, "centre_eV": -7.47, "lower_mark_eV": -7.9, "upper_mark_eV": -6.8}}, "states_at_the_fermi_level_per_eV_per_atom": 0.46, "mean_states_per_eV_per_atom_in_ranges_from_the_fermi_level": {"−1.5 to 0 eV": 0.99, "−0.3 to 0 eV": 0.5, "0 to 0.3 eV": 0.56, "0 to 1.5 eV": 0.58}, "shares_at_the_fermi_level_percent": {"Ni 3d": 45, "Ti 3d": 35, "Zn 3d": 1, "the rest": 19}, "states_at_the_fermi_level_per_eV_per_atom_of_its_element": {"Ti 3d": 0.98, "Ni 3d": 0.41, "Zn 3d": 0.007}}, "structure": {"cell": {"a": 2.73, "c": 9.737}, "sites": [["Ti", "1a", 0, 0, 0], ["Ni", "1d", 0.5, 0.5, 0.5], ["Ni", "2h", 0.5, 0.5, 0.1785], ["Zn", "2g", 0, 0, 0.3401]], "relaxed_in": "r²SCAN", "starting_structure": "a calculated one from the Alexandria database"}, "ground_state": {"method": "r²SCAN", "program": "our DFT code", "energy_above_hull_meV_per_atom": 62, "magnetic_order": "ferromagnetic", "kind_of_order_is_decided_in_this_method": false}, "notes_on_the_results": {"notes": ["Within 1.5 eV of the Fermi level the density of states, per eV and atom and averaged over about 0.1 eV, is highest (2.42) at −1.30 eV. Within 1.5 eV of the Fermi level it is lowest (0.44) at +1.25 eV.", "The remaining notes are on the crystal's structure and ground state.", "Another structure of this formula, one from Alexandria in space group P-3m1, lies 46 meV per atom below the crystal.", "The magnetic order is undecided, since the lowest states are too close to rank with confidence. DFT often gives a metal weak moments that the real one lacks, so this one's may not be real."]}, "run_times": {"this_property": ["Our DFT code, r²SCAN single point with density of states, 2 runs (6 atoms, 4,032-point k-mesh for the density of states, spin-polarised): 15 s (676 k-points) and 78 s (2,400 k-points) on 16 vCPUs."]}}